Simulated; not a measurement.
{"formula": "Sc3PtAl3Si2", "space_group": "P-62m", "property": "optical response and colour of a metal", "method": {"name": "r²SCAN", "program": "dft", "known_error": "In our tests on 21 metals, its reflectance near 633 nm missed the measured one by 4 percentage points in the median, but by 19 to 28 in copper, TiN and AuAl₂, and in an earlier test by 38 in VN."}, "notes": ["The spectrum is that of independent particles, without local fields or spin–orbit coupling. The free electrons' damping isn't calculated, but taken as 0.1 eV. The transitions between bands are smeared by 0.1 eV, and their lifetimes, which would smooth peaks and dips, are left out.", "A reflectance is a flat surface's at normal incidence, and the colour is that of its mirror reflection in daylight. They and ε are means over polarisations. The film is free-standing and has that mean ε, and the sunlight is AM1.5G. The sphere is far smaller than the wavelength, and a value for a range is a mean over photon energy. The dip is the lowest clear local minimum from 390 to 750 nm, and its place is only rough.", "The lowest plasmon is taken as the first energy at which ε₁ rises through zero with an ε₂ under 2, or under 5 if that zero is sharp. The strongest peak of energy loss can lie far higher. Over 8 eV ε₁ often grazes zero, so the plasmon can be many eV wide, and another zero could have counted. Its energy hasn't been tested against measurement."], "structure": {"cell": {"a": 6.62, "c": 4.053}, "sites": [["Sc", "3f", 0.4195, 0, 0], ["Pt", "1a", 0, 0, 0], ["Al", "3g", 0.7575, 0, 0.5], ["Si", "2d", "1/3", "2/3", 0.5]], "relaxed_in": "r²SCAN", "starting_structure": "a calculated one from the Open Quantum Materials Database"}, "values": {"unscreened_plasma_energy_of_free_electrons_eV": 3.26, "least_unscreened_plasma_energy_over_polarisations_eV": 2.75, "polarisation_of_plasmon_and_onset": "across c", "lowest_plasmon_eV": 16.17, "interband_onset_eV": null, "reflectance_percent": {"450 nm": 50, "550 nm": 54, "633 nm": 49, "650 nm": 49}, "permittivity_at_633_nm": {"ε1": 11, "ε2": 20}, "dip_in_reflectance": {"wavelength_nm": 390, "reflectance_percent": 46}, "interband_ε2": {"0.5 eV": 24, "0.75 eV": 15, "1 eV": 18, "1.25 eV": 23, "1.5 eV": 20, "2 eV": 21, "3 eV": 15, "5 eV": 8.9}, "colour_CIELAB": {"L*": 78, "a*": -4, "b*": 3, "C*": 5}, "sunlight_absorbed_by_an_opaque_piece_percent": 49, "daylight_through_a_10_nm_film_percent": 19, "width_of_hyperbolic_range_eV": 0.0, "absorption_of_a_small_sphere_in_water_um2_per_um3": {"400 to 700 nm": 12, "700 to 1350 nm": 4.5}, "mean_interband_ε2_from_800_to_2500_nm": 19}, "ground_state": {"method": "r²SCAN", "program": "dft", "energy_above_hull_meV_per_atom": 0, "magnetic_order": "none"}, "notes_on_the_results": {"notes": ["The free electrons' plasma energy is 3.26 eV (3.5 across c and 2.8 along c). The plasmon is given for light polarised across c, where the crystal conducts best. That polarisation's ε₁ first rises through zero at 0.81 eV, but with an ε₂ of 16 that is too damped to count as a plasmon. The lowest zero that is sharp, or has little loss, is the plasmon at 16.17 eV.", "Up to 8 eV, the mean ε₂ of the transitions between bands has a local peak of 26 at 2.2 eV. For light polarised across c, the ε₂ of the transitions between bands is already over 1 at 0.3 eV, the lowest energy that is looked at, so no onset is given. A clear window, in which it stays under 1 just above the plasmon, is looked for only where the plasmon lies under 5 eV.", "The absorption of a small sphere of it in water has no strong, clear peak between 0.5 and 5 eV, but rises to 57 μm² per μm³ by 5 eV. The sphere's plasmon needs ε₁ near −3.5 and a small ε₂.", "From 3.50 eV to 3.93 eV, ε₁ is negative for one polarisation and positive for another, and that is the widest of several such stretches. But to count as hyperbolic it has to be larger in size than ε₂ in both, and no such range is 0.05 eV wide. Within that stretch it comes nearest at 3.64 eV, where ε is −2.4 + 17i across c and 2.4 + 18i along c."]}, "run_times": {"this_property": ["r²SCAN single point with independent-particle optics (9 atoms, 539 k-points, 66 empty bands): 11 min on 4 vCPUs (AMD EPYC)."]}}